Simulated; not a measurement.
{"formula": "K2Pb(OH)6", "space_group": "R-3", "property": "point defect", "of": {"defect": "Er on Pb's site"}, "method": {"name": "r²SCAN supercell at one k-point, searched from several starting structures in PBEsol, corrected for its size, and set against HSE06's band edges, with the 4f electrons of Er held in the core, as many as Er³⁺ has", "program": "VASP 6.6.1, with our DFT code for the band edges and the permittivity, and pydefect 0.10.1 for the correction", "known_error": "This sort of defect wasn't checked systematically, but donors' levels deeper than 0.1 eV were 0.4 eV from measured ones on average, and anion vacancies' 0.6 eV; any level at which the 4f shell of Er gains or loses an electron is missing, and so is any charge that needs one; formation energies were 0.5 eV off for Schottky and Frenkel pairs, nearly all in halides, and a like calculation of neutral oxygen vacancies was 0.8 eV off."}, "notes": ["Charges from +3 to −1 were calculated, in a supercell of 105 atoms whose images lie 11.0 Å apart. There, at one mean-value k-point, away from Γ, VASP relaxed 19 defect structures with PBEsol, and then, with r²SCAN, the best at each charge that the defect held. A relaxation stops, often at its first step in the second functional, once it is predicted to gain under 4 meV more in the first or 8 meV in the second, and that gain is counted. One that runs out of steps may have up to 50 meV left. The size correction (after Kumagai and Oba) uses a static permittivity of 7.0 to 7.9 by axis.", "This Er has no valence electron left to give once the defect's charge is −1, so at +1 the further holes are on the host's atoms. Only the nearest neighbours are listed, so longer bonds may be left out.", "The remaining notes are on the crystal's structure and ground state.", "The gap in r²SCAN is typically 20 to 30% too narrow, by our tests."], "caution": "Some of these results are doubtful; see the notes after them.", "values": {"stable_charges": null, "transition_levels": null, "formation_energy_with_fermi_level_at_valence_band_top_eV": null, "formation_energy_with_fermi_level_in_mid_gap_eV": null}, "structure": {"cell": {"a": 6.641, "c": 12.839}, "sites": [["K", "6c", 0, 0, 0.2875], ["Pb", "3a", 0, 0, 0], ["O", "18f", 0.0293, 0.4472, 0.762], ["H", "18f", 0.0018, 0.449, 0.1953]], "relaxed_in": "r²SCAN", "starting_structure": "a calculated one from the Materials Project"}, "ground_state": {"method": "r²SCAN", "program": "our DFT code", "energy_above_hull_meV_per_atom": 0, "magnetic_order": "none"}, "notes_on_the_results": {"notes": ["The band edges are HSE06's, by our DFT code, 3.8 eV apart. Aligned by the mean electrostatic potential, HSE06's valence-band top lies 0.69 eV below r²SCAN's, and its conduction-band bottom 0.31 eV above r²SCAN's, whose gap is 2.79 eV with the supercell's settings. These values leave out spin–orbit coupling, which hardly changes the ground state's gap. Unless it is said below, a deep level stays put while those edges move, so its depth changes by that edge's shift.", "The defect's levels aren't settled, since at a charge of +3, +2, 0 and −1 a run didn't finish or didn't settle.", "The study goes on without counting those runs of the defect, so none of the numbers below is settled. That leaves no calculated state at a charge of +3 and +2, though one there may be stable. It may lie far lower, so any formation energy below may be far too high, and any charge beyond those that were calculated is a guess. As the Fermi level rises through the gap, the defect's charge goes from +1 to 0, then −1. (+1/0) isn't settled: it comes out 0.97 eV above the valence-band top and 2.82 eV below the conduction-band bottom, but would move towards the trapped hole's level by as much as that one is too deep. The crossing (+1/−1) doesn't depend on that, and lies 1.41 eV above the valence-band top. (0/−1) lies 1.86 eV above the valence-band top and 1.94 eV below the conduction-band bottom: its hole traps itself on a pair of O that were 3.19 Å apart. That comes from the closed shell's own orbital, counted from the band edge, which avoids the self-interaction that spreads such a carrier. This level moves with that edge, so HSE06's shift is no part of its depth.", "At a charge of −1, it has 6 O at 2.25 Å and 6 H at 2.75 Å, where Pb had 6 O at 2.18 Å and 6 H at 2.64 Å. At a charge of +1, it has 5 O at 2.10 to 2.28 Å and 5 H at 2.65 to 2.75 Å, where Pb had 6 O at 2.18 Å and 6 H at 2.64 Å (of which 1 O is now 3.33 Å away and 1 H is now 2.85 Å away), and lies 0.3 Å off the site, and one O atom has moved 1.6 Å off its site, and two O have formed a bond of 1.47 Å. At a charge of 0 the defect has the trapped hole. It is shared by two O, which close from 3.19 to 2.51 Å and hold 49% and 40% of its orbital.", "Formation energy, not settled: 1.30 eV with the Fermi level in mid-gap (0.37 eV at the valence-band top and −0.59 eV at the conduction-band bottom), with chemical potentials, counted from the elements at 0 K, of −8.64 eV for Er and −1.62 eV for Pb, in equilibrium with solid KOH·H₂O from the Materials Project, solid PbO from the Materials Project, solid ErO(OH) from the Materials Project and solid KOH from the Materials Project. By these energies the crystal can't form from H₂ and O₂ at 1000 K and 1 bar (−0.71 eV for H and −1.10 eV for O), so the growth that needs the least of those gases is taken, whether or not it is the best. Where the energy is below zero, the defect would form until it had moved the Fermi level.", "At a charge of 0 the defect can capture an electron from the conduction-band bottom, which frees 1.94 eV. Its luminescence isn't settled, since its levels aren't, so these numbers are only for information. The atoms then move, by 4.4 amu^½ Å in mass-weighted distance, and give 1.54 eV to phonons, so the emission peaks at 0.39 eV. Of that relaxation, 0.36 eV is the correction for the cell's size, mostly for the ions' polarisation beyond it. The motion and its forces are only those within the cell. By the forces that set off that motion, the phonons' mean energy is 90 meV, and so the Huang–Rhys factor is 17. That makes the band 0.88 eV wide at half its height in the cold, and 0.90 eV at 300 K. The two states' parabolas cross 0.03 eV up, which is the classical barrier to capture without light. Any error in HSE06's gap passes into these energies.", "At a charge of +3, +2, +1, 0 and −1 at least one starting structure didn't settle, or rearranged the whole cell, and is left out. The 4f electrons of Er are held in the core, so any band edge, level or trapping that they would bring is left out."]}, "run_times": {"this_property": ["Our DFT code, r²SCAN single point (15 atoms, 4×4×4 k-mesh): 5 s on 4 vCPUs (Intel Xeon).", "Our DFT code, HSE06 single point (15 atoms, 4×4×4 k-mesh): 23 s on 16 vCPUs (Intel Xeon).", "Our DFT code, r²SCAN single point with band energies (15 atoms, 5×5×5 k-mesh, bands at 4 k-points): 9 s on 4 vCPUs (Intel Xeon).", "Our DFT code, r²SCAN DFPT Γ-point phonons, permittivity and Born charges with their ground state (15 atoms, 80 k-points, further k-points of its own for the field's response): 22 s on 16 vCPUs (AMD EPYC).", "pydefect, finite-size charge corrections, 22 runs: 2 to 4 s each on 4 vCPUs (AMD EPYC), summing to 58 s.", "Its runs, timed or not, include those on the perfect crystal, and any on an element, but not those behind its hull of competing phases."]}}